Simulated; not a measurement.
{"formula": "K2NaNbOF5", "space_group": "I4mm", "property": "altermagnetism and spin splitting", "method": {"name": "r²SCAN", "program": "dft", "known_error": "Its classing of a given order agreed with a second analysis for all 137 antiferromagnets in our tests, so it is as sure as the calculated order and structure."}, "notes": ["These values belong to the calculated collinear order, which may well not be the real one, and another order would have others.", "In the calculated order, spins are opposed in half of the Nb–Nb pairs at 6.00 Å and in all at 6.03 Å. The real crystal's pattern can be another.", "The remaining notes are on the crystal's structure and ground state.", "r²SCAN can choose the wrong magnetic order, or give one to a crystal that really has none."], "caution": "The crystal's structure or ground state is in some doubt; see the notes after the results.", "values": {"is_altermagnet": false, "largest_spin_moment_within_a_sphere_μB": 0.38}, "structure": {"cell": {"a": 6.029, "c": 8.452}, "sites": [["K", "4b", 0, 0.5, 0], ["Na", "2a", 0, 0, 0.2384], ["Nb", "2a", 0, 0, 0.7566], ["O", "2a", 0, 0, 0.9666], ["F", "2a", 0, 0, 0.5042], ["F", "8c", 0.2401, 0.2401, 0.7266]], "relaxed_in": "r²SCAN", "starting_structure": "a calculated one from the Alexandria database"}, "ground_state": {"method": "r²SCAN", "program": "dft", "energy_above_hull_meV_per_atom": 30, "magnetic_order": "antiferromagnetic", "kind_of_order_is_decided_in_this_method": false}, "notes_on_the_results": {"notes": ["It isn't an altermagnet, since a translation takes one spin's atoms to the other's, which makes the two spins' bands the same at every k-point. None of the orders that were searched is one.", "The remaining notes are on the crystal's structure and ground state.", "The magnetic order is undecided, since the lowest states are too close to rank with confidence.", "The gap depends on the order: in r²SCAN and on the same k-points, another state, with a net moment of 1.0 μB per formula unit, has a gap that is 0.06 eV narrower.", "Without a U, the gap in r²SCAN of a compound with moments on an open d shell can be several times too narrow."]}}